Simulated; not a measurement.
{"formula": "Pd4Cu3Sn", "space_group": "P4/mmm", "property": "plasma frequency and Fermi velocity", "method": {"name": "r²SCAN", "program": "The DFT code and BoltzTraP2 26.3.1", "known_error": "In our tests on 28 metals, its plasma frequencies missed the measured ones by 13% in the median and were mostly too high, most of all in the magnets Fe and FeSn, at 1.7 and 2.6 times the measured."}, "notes": ["BoltzTraP2 interpolated the bands from 180 irreducible k-points. The sums over the Fermi surface are at 300 K, without spin–orbit coupling. The plasma frequency is Drude's, unscreened. All electrons are taken to have one mean free path λ, which isn't calculated. Correlations that make electrons heavier are left out."], "structure": {"cell": {"a": 4.404, "c": 5.882}, "sites": [["Pd", "4i", 0, 0.5, 0.242], ["Cu", "1a", 0, 0, 0], ["Cu", "1b", 0, 0, 0.5], ["Cu", "1c", 0.5, 0.5, 0], ["Sn", "1d", 0.5, 0.5, 0.5]], "relaxed_in": "r²SCAN", "starting_structure": "a calculated one from the Alexandria database"}, "values": {"plasma_frequency_eV": 5.54, "rms_fermi_velocity_1e5_m_per_s": 7.87, "resistivity_times_mean_free_path_1e-16_ohm_m2": 13.1, "lowest_plasma_frequency_eV": 5.38, "highest_plasma_frequency_eV": 5.62, "resistivity_times_mean_free_path_along_best_axis_1e-16_ohm_m2": 12.4, "resistivity_times_mean_free_path_along_worst_axis_1e-16_ohm_m2": 14.8}, "ground_state": {"method": "r²SCAN", "program": "dft", "energy_above_hull_meV_per_atom": 15, "magnetic_order": "none"}, "notes_on_the_results": {"notes": ["The plasma frequency is 5.62 eV in the ab plane and 5.38 along c, with a root mean square of 5.54. On their own k-mesh, these sums have 0.27 states per eV and atom at the Fermi level.", "The resistivity times λ is 12.4 × 10⁻¹⁶ Ω m² in the ab plane and 14.8 along c, with a harmonic mean of 13.1.", "The remaining notes are on the crystal's structure and ground state.", "The crystal's relaxation began in space group Pmma with 16 atoms in the primitive cell, and ended within 0.03 Å of the higher symmetry of space group P4/mmm."]}, "run_times": {"this_property": ["r²SCAN single point with band energies, 2 runs (8 atoms, 392 k-points): 12 s (bands at 75 k-points) and 14 s (bands at 180 k-points) on 4 vCPUs (AMD EPYC).", "r²SCAN single point with band energies (8 atoms, 392 k-points, bands at 320 k-points): 26 s on 16 vCPUs (Intel Xeon).", "BoltzTraP2, band interpolation and Boltzmann transport, 2 runs (8 atoms, 6 bands): 9 s (75 irreducible k-points) and 10 s (180 irreducible k-points) on 4 vCPUs (AMD EPYC).", "Together these used 9.9 vCPU-minutes."]}}